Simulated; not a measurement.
{"material": "ScB₁₂ on AlN(000-1)", "family": "contacts to nitride semiconductors", "design": {"semiconductor": "AlN", "face": "(000-1)", "contact": "ScB12"}, "name": "ScB₁₂ on AlN(000-1)", "semiconductor": "AlN", "semiconductor_face": "(000-1)", "contact": "ScB12", "contact_structure": "relaxed from COD 1511397", "contact_space_group": "Fm-3m", "spin": "none, so any magnetic order is left out", "terminating_element": null, "segregated_element": null, "method": "Periodic cells of alternating semiconductor and contact, each with two interfaces and its own orientation of the contact, which takes the strain. The learned potential PET-MAD chose each cell's endings and arrangement. Our DFT code then relaxed all but the semiconductor's middle in r²SCAN (PAW, 480 eV). A barrier joins r²SCAN's Fermi level to the bulk's HSE06 band edges through the electrostatic potential in that middle, with spin–orbit coupling in the valence edge. It is the named face's, and the interface energy is the mean of that face's and the opposite one's. The interface energy is against the bulk semiconductor and the strained contact, whose strain energy is the learned potential's, at the chemical potentials given, which are in the middle of any range that is left free, and against the pure element for any added atoms. That with no reservoir has each cell at the potentials that favour it least, of those that the two crystals allow. A relaxation has settled once its forces are under 0.12 eV/Å and the next step promises under 0.03 eV, or once they are under 0.35 eV/Å and two steps have gained under 0.03 eV.", "check_against_measurements": {"summary": "This method failed its comparison with measurements on such contacts. Against published electron barriers of 13 contacts on GaN and AlN, it was 1.16 eV off (root mean square), though studies of n-type and p-type layers differ by more than that among themselves. Within one study, the difference between two contacts was 1.00 eV off, which is worse than the 0.42 eV of predicting none. AlGaN₂, BN, most compounds and interface energies are unchecked. That comparison came before the search was made to favour stoichiometric faces, and a rerun of most of its cases was still worse than predicting none. The calculated gaps of GaN and AlN are 3.15 and 5.61 eV, against a measured 3.43 (Liu et al., MRS Proceedings) and 6.02 (Physical Review B 82, 075208, 2010). So these values are this method's, and aren't known to be a real contact's.", "properties": {}}, "notes": ["with one cell, the barrier is that of the arrangement found, and another search could give a different one", "on this polar face the barrier is rough, as the potential's slope in the semiconductor's middle is followed in a straight line to the face", "every interface is clean and at 0 K; the search lets the outer 3 to 4 Å of each crystal mix, which for a reactive metal can take up most or all of the contact, as that may be only 11 Å thick", "the search is short and can miss the lowest arrangement, and the barriers have no image lowering or band bending", "the k-mesh is shifted to leave out the zone's centre, so states at a band's very edge aren't sampled; a negative barrier means that the Fermi level lies in the band, and its size is rough", "VASP supplied the band edges' small steps from the k-mesh to the true extrema, and the spin–orbit shift", "in choosing the cells, any more or less N than a stoichiometric face has was priced at whichever end of the semiconductor's range of chemical potentials favours it least", "the search could add or remove outer atoms, so the element that meets the contact needn't be the one that usually ends this face"], "electron_barrier_eV": 1.62, "hole_barrier_eV": 3.99, "hse06_band_gap_eV": 5.61, "interface_energy_J_per_m2": 1.6, "interface_energy_with_no_reservoir_J_per_m2": 1.6, "values_are": "means over the cells", "cells_without_a_result": 0, "barrier_standard_error_eV": 0.27, "barrier_standard_error_is": "from the 0.27 eV by which such a contact's cells usually scatter", "chemical_potentials_against_the_elements_eV": {"Al": -1.63, "N": -1.63, "Sc": -1.49, "B": -0.12}, "cells": [{"contact_face": "(111)", "contact_strains_percent": [2.8, 2.8], "area_angstrom2": 25.1, "formula": "Al27B36N27Sc3", "electron_barrier_eV": 1.62, "hole_barrier_eV": 3.99, "interface_energy_J_per_m2": 1.6, "rough_electron_barrier_at_the_opposite_face_eV": 2.19, "k_mesh": [6, 6, 1], "largest_force_eV_per_angstrom": 0.079, "relaxation_settled": true, "thickest_mixed_layer_angstrom": 0.0, "contact_atoms": 39, "contact_atoms_over_3.6_angstrom_from_the_semiconductors": 26, "structure_from_the_learned_potential": {"lattice_angstrom": [[4.659, 2.69, 0.0], [-4.659, 2.69, 0.0], [0.0, 1.787, 35.436]], "species": ["B", "B", "B", "B", "B", "B", "B", "B", "B", "Sc", "Al", "Al", "Al", "N", "N", "N", "Al", "Al", "Al", "N", "N", "N", "Al", "Al", "Al", "N", "N", "N", "Al", "Al", "Al", "N", "N", "N", "Al", "Al", "Al", "N", "N", "N", "Al", "Al", "Al", "N", "N", "N", "Al", "Al", "Al", "N", "N", "N", "Al", "Al", "Al", "N", "N", "N", "Al", "Al", "Al", "N", "N", "N", "B", "B", "B", "B", "B", "B", "B", "B", "B", "B", "B", "B", "Sc", "B", "B", "B", "B", "B", "B", "B", "B", "B", "B", "B", "B", "Sc", "B", "B", "B"], "cartesian_positions_angstrom": [[-1.458, 2.626, -13.909], [1.563, 2.804, -13.915], [0.074, 1.751, -13.886], [-0.101, 5.329, -13.907], [-3.103, 1.879, -13.889], [-1.624, 4.439, -13.88], [-2.336, 2.897, -12.439], [1.769, 1.91, -12.441], [0.57, 0.58, -12.439], [0.004, 3.587, -12.216], [-1.687, 2.643, -10.257], [1.666, 2.596, -10.26], [0.029, 0.144, -10.256], [0.001, 3.588, -9.879], [-1.552, 0.898, -9.617], [-3.104, 3.587, -9.533], [-0.0, 3.587, -7.817], [-1.552, 0.897, -7.724], [-3.106, 3.587, -7.678], [-0.008, 5.354, -7.178], [1.535, 2.711, -7.178], [-1.526, 2.695, -7.178], [-1.54, 2.692, -5.263], [-0.004, -0.012, -5.263], [1.546, 2.7, -5.263], [1.553, 0.896, -4.704], [-1.553, 0.896, -4.693], [0.0, 3.586, -4.675], [1.553, 0.897, -2.781], [-1.553, 0.897, -2.781], [0.0, 3.586, -2.781], [-1.553, 2.69, -2.193], [0.0, 0.0, -2.193], [1.553, 2.69, -2.193], [-1.553, 2.69, -0.294], [0.0, 0.0, -0.294], [1.553, 2.69, -0.294], [1.553, 0.897, 0.294], [-1.553, 0.897, 0.294], [0.0, 3.586, 0.294], [1.553, 0.897, 2.193], [-1.553, 0.897, 2.193], [0.0, 3.586, 2.193], [-1.553, 2.69, 2.781], [0.0, 0.0, 2.781], [1.553, 2.69, 2.781], [-1.552, 2.689, 4.686], [0.001, 0.0, 4.665], [1.554, 2.689, 4.667], [1.543, 0.901, 5.282], [-1.552, 0.884, 5.282], [0.01, 3.592, 5.282], [0.017, 3.598, 7.167], [1.534, 0.906, 7.167], [3.107, 3.564, 7.167], [-1.553, 2.689, 7.686], [1.552, 2.689, 7.83], [0.0, 5.379, 7.846], [-1.552, 2.688, 9.511], [1.555, 2.688, 9.734], [0.002, 5.378, 9.758], [-1.563, 0.96, 10.287], [-3.043, 3.562, 10.287], [-0.05, 3.541, 10.288], [-1.578, 1.615, 11.678], [-2.466, 3.247, 11.679], [-0.612, 3.199, 11.679], [-0.097, 1.809, 12.956], [-1.524, 4.384, 12.952], [-3.039, 1.858, 12.961], [1.398, 0.945, 13.087], [3.133, 3.422, 13.085], [0.125, 3.684, 13.09], [-1.207, 1.704, 14.464], [-2.578, 2.878, 14.47], [-0.877, 3.483, 14.467], [1.558, 2.678, 15.166], [-0.632, 0.828, 15.834], [-3.618, 2.823, 15.847], [-0.411, 4.411, 15.84], [1.573, 4.454, 17.232], [3.098, 3.586, 17.326], [0.026, 1.788, 17.215], [0.015, 3.541, 17.31], [-3.069, 3.569, 17.346], [-1.556, 4.454, 17.254], [0.621, 4.526, 18.72], [3.618, 2.576, 18.734], [0.417, 0.957, 18.727], [-1.542, 2.673, 19.39], [1.192, 3.659, 20.084], [2.577, 2.508, 20.093], [0.885, 1.89, 20.089]]}, "structure_relaxed_in_r2scan": {"lattice_angstrom": [[4.659, 2.69, 0.0], [-4.659, 2.69, 0.0], [-0.001, 1.783, 35.455]], "species": ["B", "B", "B", "B", "B", "B", "B", "B", "B", "Sc", "Al", "Al", "Al", "N", "N", "N", "Al", "Al", "Al", "N", "N", "N", "Al", "Al", "Al", "N", "N", "N", "Al", "Al", "Al", "N", "N", "N", "Al", "Al", "Al", "N", "N", "N", "Al", "Al", "Al", "N", "N", "N", "Al", "Al", "Al", "N", "N", "N", "Al", "Al", "Al", "N", "N", "N", "Al", "Al", "Al", "N", "N", "N", "B", "B", "B", "B", "B", "B", "B", "B", "B", "B", "B", "B", "Sc", "B", "B", "B", "B", "B", "B", "B", "B", "B", "B", "B", "B", "Sc", "B", "B", "B"], "cartesian_positions_angstrom": [[-1.474, 2.644, -13.93], [1.55, 2.786, -13.923], [0.062, 1.767, -13.877], [-0.086, 5.339, -13.926], [-3.115, 1.869, -13.868], [-1.616, 4.447, -13.871], [-2.322, 2.912, -12.449], [1.752, 1.911, -12.445], [0.58, 0.559, -12.447], [-0.001, 3.588, -12.236], [-1.694, 2.639, -10.287], [1.668, 2.591, -10.286], [0.026, 0.148, -10.288], [-0.0, 3.586, -9.87], [-1.553, 0.897, -9.622], [-3.106, 3.586, -9.531], [0.0, 3.586, -7.847], [-1.553, 0.897, -7.743], [-3.106, 3.586, -7.695], [-0.009, 5.354, -7.17], [1.536, 2.709, -7.17], [-1.526, 2.695, -7.17], [-1.539, 2.692, -5.272], [-0.004, -0.013, -5.272], [1.544, 2.701, -5.272], [1.553, 0.897, -4.692], [-1.553, 0.896, -4.682], [-0.0, 3.586, -4.664], [1.553, 0.897, -2.781], [-1.553, 0.897, -2.781], [0.0, 3.586, -2.781], [-1.553, 2.69, -2.193], [0.0, 0.0, -2.193], [1.553, 2.69, -2.193], [-1.553, 2.69, -0.294], [0.0, 0.0, -0.294], [1.553, 2.69, -0.294], [1.553, 0.897, 0.294], [-1.553, 0.897, 0.294], [0.0, 3.586, 0.294], [1.553, 0.897, 2.193], [-1.553, 0.897, 2.193], [0.0, 3.586, 2.193], [-1.553, 2.69, 2.781], [0.0, 0.0, 2.781], [1.553, 2.69, 2.781], [-1.553, 2.69, 4.694], [-0.0, -0.001, 4.671], [1.553, 2.69, 4.674], [1.542, 0.901, 5.272], [-1.551, 0.885, 5.272], [0.01, 3.593, 5.272], [0.02, 3.601, 7.17], [1.532, 0.906, 7.17], [3.108, 3.561, 7.17], [-1.552, 2.689, 7.665], [1.552, 2.689, 7.803], [0.001, 5.38, 7.826], [-1.553, 2.689, 9.505], [1.553, 2.689, 9.735], [0.001, 5.378, 9.775], [-1.569, 0.964, 10.249], [-3.038, 3.566, 10.251], [-0.051, 3.536, 10.252], [-1.583, 1.618, 11.666], [-2.461, 3.25, 11.668], [-0.613, 3.196, 11.668], [-0.106, 1.807, 12.909], [-1.511, 4.377, 12.904], [-3.036, 1.87, 12.913], [1.401, 0.938, 13.075], [3.142, 3.427, 13.07], [0.119, 3.686, 13.078], [-1.19, 1.702, 14.452], [-2.592, 2.86, 14.458], [-0.889, 3.497, 14.454], [1.565, 2.685, 15.318], [-0.608, 0.854, 15.837], [-3.614, 2.781, 15.845], [-0.448, 4.421, 15.84], [1.567, 4.473, 17.276], [3.076, 3.596, 17.306], [0.006, 1.787, 17.266], [0.01, 3.537, 17.301], [-3.063, 3.593, 17.318], [-1.55, 4.462, 17.284], [0.546, 4.475, 18.738], [3.613, 2.664, 18.742], [0.505, 0.914, 18.742], [-1.555, 2.683, 19.41], [1.105, 3.63, 20.089], [2.599, 2.603, 20.089], [0.957, 1.82, 20.093]]}}], "run_times": ["structure search with the learned potential PET-MAD (93 atoms): 597 s on 16 vCPUs (AMD EPYC).", "r²SCAN relaxation in our DFT code (93 atoms): 80 s on 16 vCPUs (AMD EPYC).", "r²SCAN single point in our DFT code (93 atoms): 129 s on 16 vCPUs (AMD EPYC)."]}